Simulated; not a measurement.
{"formula": "CaMg2Bi2", "space_group": "P-3m1", "property": "relaxed structure and ground state", "method": {"name": "r²SCAN+D3", "program": "dft", "in_general": "The crystal is relaxed with density functional theory in a plane-wave PAW code, using r²SCAN+D3, with spin. That is r²SCAN, a meta-GGA functional, with the D3(BJ) correction for dispersion forces. DFT starts from a learned potential's guess (PET-MAD or PET-OMat) where that lies near the starting structure, and from the starting structure too where the guess goes far. A few collinear magnetic orders are tried wherever a moment survives, and the relaxation keeps the starting symmetry unless such an order lowers it. All this is at 0 K, for perfectly ordered crystals, without zero-point energy, spin–orbit coupling or a Hubbard U. D3 adds an attraction between pairs of atoms, whose strength goes by their elements and their numbers of neighbours. It is used with Becke–Johnson damping and without its three-body term. D4 has one, but its pair terms differ too, since they depend on charges and have other fitted numbers. In the binding between layers, chains or molecules, that difference outweighed the triples in about half of 38 crystals that we compared. For some elements the pairs' strength can change abruptly with the number of neighbours, which put steps of up to 75 meV per atom in the energies of their measured crystals as we scaled the cells. Such steps turned up with Cr, Mn, Fe, Co, Ni, Ge, Mo, Tc, Ru, Pd, In, Sn, W, Re, Tl and Pb, though seldom with some of them.", "caveats": ["Spin–orbit coupling, which is left out, may narrow or close this gap. In our tests on 266 insulators with bismuth, pooled over methods from PBE and r²SCAN to hybrids and G₀W₀, it took 0.45 eV off the gap in the median, and up to 1.7."]}, "structure": {"cell": {"a": 4.72, "c": 7.628}, "sites": [["Ca", "1a", 0, 0, 0], ["Mg", "2d", "1/3", "2/3", 0.3716], ["Bi", "2d", "1/3", "2/3", 0.759]], "relaxed_in": "r²SCAN+D3", "starting_structure": "a measured one from the Crystallography Open Database", "before_relaxation": {"space_group": "P-3m1", "cell": {"a": 4.724, "c": 7.651}, "sites": [["Ca", "1a", 0, 0, 0], ["Mg", "2d", "1/3", "2/3", 0.3699], ["Bi", "2d", "1/3", "2/3", 0.7587]]}}, "values": {"volume_Å3_per_atom": 29.44, "density_g_per_cm3": 5.72, "formation_energy_eV_per_atom": -0.71, "band_gap_eV": 1.07, "least_direct_gap_eV": 1.23, "magnetic_order": "none"}, "measured": ["Measured at 173 K: a = 4.724 Å and c = 7.651 Å (May et al., Inorganic Chemistry, 2011; COD 4326718). The relaxed volume is 0.5% smaller. In the measured cell, the relaxed fractional coordinates put every atom within 0.02 Å of its measured place."], "notes_on_the_results": {"notes": ["Relaxed CaMg₂Bi₂: space group P-3m1, 5 atoms in the primitive cell, 29.44 Å³ per atom, 5.72 g/cm³", "Neighbours: Ca has 6 Bi at 3.29 Å [octahedron]. Mg has 4 Bi (3 at 2.90 and 1 at 2.96 Å) and 3 Mg at 3.36 Å. Bi has 4 Mg (3 at 2.90 and 1 at 2.96 Å) and 3 Ca at 3.29 Å. The shortest Ca–Mg distance is 3.93 Å.", "Formation energy: −0.710 eV per atom, from fcc Ca (space group Fm-3m), hcp Mg (space group P6_3/mmc) and rhombohedral Bi (space group R-3m).", "Magnetism: no moments survive from a start with parallel spins.", "Band gap (r²SCAN+D3): 1.07 eV, indirect, from Γ to M. The least direct gap is 1.23 eV, at Γ. Spin–orbit coupling, which is left out, may narrow or close this gap. In our tests on 266 insulators with bismuth, pooled over methods from PBE and r²SCAN to hybrids and G₀W₀, it took 0.45 eV off the gap in the median, and up to 1.7."]}, "run_times": {"this_calculation": ["r²SCAN+D3 single point, 2 runs (5 atoms): 6 s (288 k-points) and 8 s (75 k-points, spin-polarised) on 4 vCPUs (Intel Xeon).", "r²SCAN+D3 relaxation (5 atoms, 75 k-points, 6 steps): 7 s on 4 vCPUs (Intel Xeon).", "r²SCAN+D3 single point with band energies, 2 runs (5 atoms, 75 k-points): 7 s (bands at 25 k-points) and 11 s (bands at 68 k-points) on 4 vCPUs (Intel Xeon).", "s-dftd3, D3 dispersion energies at several volumes (5 atoms): 1 s on 4 vCPUs (AMD EPYC).", "Together these used 2.7 vCPU-minutes."]}}